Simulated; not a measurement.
{"formula": "NaBa4Ga2B8O18Br3", "space_group": "P4_2nm", "property": "elastic stiffness", "method": {"name": "r²SCAN, from the stresses under small strains with the atoms relaxed, at 0 K", "program": "dft", "known_error": "In our tests of r²SCAN on semiconductors and insulators without moments, the bulk modulus was typically 6% from the measured one (167 crystals), and the shear modulus 4%, mostly too high (57)."}, "notes": ["The remaining notes are on the crystal's structure and ground state.", "The gap in r²SCAN is typically 20 to 30% too narrow, by our tests."], "caution": "Some of these results are doubtful; see the notes after them.", "values": {"bulk_modulus_GPa": null, "shear_modulus_GPa": null, "young_modulus_GPa": null, "poisson_ratio": null, "elastically_stable": null, "elastic_constants_GPa": null, "density_g_per_cm3": 4.25}, "structure": {"cell": {"a": 12.259, "c": 6.899}, "sites": [["Na", "2a", 0, 0, 0.0077], ["Ba", "8d", 0.02, 0.2738, 0.3461], ["Ga", "4c", 0.2059, 0.2059, 0.8419], ["B", "4c", 0.2706, 0.2706, 0.2166], ["B", "4c", 0.3207, 0.3207, 0.5428], ["B", "8d", 0.0325, 0.7688, 0.806], ["O", "4c", 0.1997, 0.1997, 0.1075], ["O", "4c", 0.2517, 0.2517, 0.4241], ["O", "4c", 0.3053, 0.3053, 0.7472], ["O", "8d", 0.0592, 0.803, 0.9912], ["O", "8d", 0.0716, 0.2407, 0.7422], ["O", "8d", 0.1132, 0.7467, 0.6729], ["Br", "2a", 0, 0, 0.4257], ["Br", "4b", 0, 0.5, 0.077]], "relaxed_in": "r²SCAN", "starting_structure": "a calculated one from the Materials Project"}, "ground_state": {"method": "r²SCAN", "program": "dft", "energy_above_hull_meV_per_atom": 0, "magnetic_order": "none"}, "notes_on_the_results": {"notes": ["A strain of about 1% moves atoms by up to 0.19 Å, too far for the stresses to be taken as linear in it, so there are no reliable elastic constants. The crystal is very soft along that motion, or unstable. Atoms of the site O1, counting that element's sites in the structure's order, move furthest, one of them roughly along [110], under the strain ε₂ = −1%, ε₅ = +1.5% (x along a and y in the plane of a and b).", "A linear fit to the stresses all the same gives, in GPa, C₁₁ = 116, C₁₂ = 24.8, C₁₃ = 31.6, C₃₃ = 142, C₄₄ = 35.7, C₆₆ = 16.5 (atoms relaxed under strains of about 1%, x along a and y in the plane of a and b). Hill's mean of those gives a bulk modulus of 60.7 GPa and a shear modulus of 34.0 GPa. These numbers may be far off, and don't count as results."]}, "run_times": {"this_property": ["r²SCAN relaxation in a fixed cell for the elastic constants, 4 runs (72 atoms, 24 k-points): from 79 s to 2.9 min (both of those: 7 steps) on 16 vCPUs, summing to 6.9 min."]}}